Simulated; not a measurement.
{"formula": "InAl2N3", "space_group": "Cmc2_1", "property": "dielectric response", "method": {"name": "r²SCAN perturbation theory, at 0 K", "program": "dft", "known_error": "In our tests against measurements, in r²SCAN, electronic permittivities of main-group and closed-shell compounds were typically 4% too high (65 crystals), and static ones under 20 were 4% off (85, mostly measured at room temperature)."}, "notes": ["The indices and the reflectance, at normal incidence, hold well below the gap and above the vibrations, and the polarisability is by Clausius and Mossotti's relation. A single permittivity is a mean over directions, and the single index and the reflectance follow from the mean electronic permittivity. The principal indices are listed lowest first, and the birefringence is their spread.", "Tensors have x along a and y in the plane of a and b, and a Born tensor is that of the atom at its site's listed position, with a row for each direction of the field. An element's sites are numbered in the structure's order.", "The listed frequencies are harmonic, at Γ and transverse, with each degenerate set given once. Stability away from Γ wasn't calculated.", "The static permittivity is for a cell that keeps its shape, so it leaves out any part from a piezoelectric strain.", "The remaining notes are on the crystal's structure and ground state.", "The gap in r²SCAN is typically 20 to 30% too narrow, by our tests."], "values": {"static_permittivity": 9.74, "electronic_permittivity": 5.06, "ionic_permittivity": 4.68, "refractive_index": 2.25, "principal_refractive_indices": [2.231, 2.238, 2.278], "birefringence": 0.047, "reflectance_below_the_gap": 0.148, "electronic_polarisability_Å3_per_formula_unit": 9.77, "static_permittivity_tensor": [[9.04, 0, 0], [0, 9.15, 0], [0, 0, 11.0]], "electronic_permittivity_tensor": [[4.98, 0, 0], [0, 5.01, 0], [0, 0, 5.19]], "born_charges_e": [{"site": "In", "mean": 2.91, "tensor": [[2.81, 0, 0], [0, 2.78, 0.12], [0, -0.16, 3.15]]}, {"site": "Al", "mean": 2.56, "tensor": [[2.54, -0.33, 0.19], [0.27, 2.54, 0.11], [-0.21, -0.1, 2.59]]}, {"site": "N1", "mean": -2.7, "tensor": [[-2.75, 0, 0], [0, -2.56, 0.08], [0, 0.05, -2.79]]}, {"site": "N2", "mean": -2.66, "tensor": [[-2.57, 0.15, 0.03], [0.03, -2.65, 0.05], [0.06, 0.05, -2.76]]}], "infrared_active_frequencies_cm-1": [140, 163, 200, 230, 268, 315, 365, 403, 440, 466, 483, 495, 527, 556, 581, 582, 600, 602, 659, 669, 693, 706, 714, 723, 723], "permittivity_that_each_adds": [0.01, 0.0, 0.41, 0.18, 0.2, 0.0, 0.01, 0.02, 0.02, 0.0, 0.04, 0.65, 0.11, 0.24, 0.64, 0.22, 0.41, 0.07, 0.53, 0.3, 0.39, 0.01, 0.01, 0.18, 0.02], "other_optical_frequencies_cm-1": [132, 304, 361, 433, 558, 673, 702, 724], "highest_polar_longitudinal_frequency_cm-1": 845}, "structure": {"cell": {"a": 9.76, "b": 5.612, "c": 5.199}, "sites": [["In", "4a", 0, 0.178, 0], ["Al", "8b", 0.1717, 0.3368, 0.4945], ["N", "4a", 0, 0.2014, 0.5799], ["N", "8b", 0.185, 0.3514, 0.13]], "relaxed_in": "r²SCAN", "starting_structure": "a calculated one from the Materials Project"}, "ground_state": {"method": "r²SCAN", "program": "dft", "energy_above_hull_meV_per_atom": 7, "magnetic_order": "none"}, "notes_on_the_results": {"notes": ["Of the 4.68 that the ions add to the mean permittivity, 0.65 comes from the vibration at 495 cm⁻¹ (kinetic energy 83% N and 15% Al), 0.64 from that at 581 cm⁻¹ (83% N and 16% Al) and 0.53 from that at 659 cm⁻¹ (74% N and 26% Al). The lowest vibration that adds 0.1 or more is at 200 cm⁻¹ (44% In, 38% Al and 19% N), and adds 0.41. The polar vibrations' mean frequency, weighted by what each adds and taken over inverse squares, is 409 cm⁻¹.", "The lowest optical vibration's kinetic energy is 87% In, and the highest one's 91% N."]}, "run_times": {"this_property": ["r²SCAN DFPT Γ-point phonons, permittivity and Born charges with their ground state (12 atoms, 120 k-points, 288-point k-mesh for the field's response in a reduced basis): 2.2 min on 16 vCPUs (AMD EPYC)."]}}